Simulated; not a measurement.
{"formula": "PdSe2", "space_group": "Pbca", "property": "the optical frequencies, with the atoms that move in each", "method": {"name": "lattice dynamics at Γ, starting from the crystal as relaxed in r²SCAN+D4", "program": "our DFT code", "run_in": "r²SCAN+D4", "as_run": ["Our DFT code calculated the vibrations at Γ from displacements in r²SCAN+D4, for the relaxed crystal."], "in_general": "The harmonic frequencies at the zone centre of the primitive cell are calculated in the ground state's own method and magnetic order, for a metal or an insulator. They leave out the longitudinal shift, anharmonicity and the rest of the zone, so they can't show that a crystal is stable. Against 15 or more crystals' measurements, r²SCAN's and HSE06's highest frequency was typically 2 or 3% off, more if soft. Our DFT code gives the force constants, or VASP the forces on displaced atoms, from which our own scripts take them. The scripts impose the crystal's symmetry and the acoustic sum rule, and find the modes."}, "notes": ["Our DFT code calculated the vibrations at Γ from displacements in r²SCAN+D4, for the relaxed crystal."], "structure": {"cell": {"a": 5.762, "b": 5.896, "c": 7.89}, "sites": [["Pd", "4a", 0, 0, 0], ["Se", "8c", 0.1113, 0.1186, 0.4084]], "relaxed_in": "r²SCAN+D4", "starting_structure": "a measured one from the Crystallography Open Database"}, "values": {"lowest_optical_vibration_at_Γ_in_cm⁻¹": 20, "highest_vibration_at_Γ_without_the_longitudinal_shift_in_cm⁻¹": 268}, "notes_on_the_results": {"notes": ["Optical vibrations at Γ in cm⁻¹, each with the element that has the largest share of its kinetic energy: 20 (58% Se), 30 (58% Se), 44 (65% Pd), 75 (91% Pd), 76 (94% Pd), 99 (94% Se), 100 (97% Se), 119 (68% Pd), 120 (57% Se), 126 (70% Se), 128 (70% Se), 133 (55% Se), 135 (53% Se), 143 (100% Se), 145 (100% Se), 145 (100% Se), 148 (100% Se), 203 (100% Se), 203 (100% Se), 209 (61% Pd), 210 (60% Pd), 220 (64% Pd), 221 (100% Se), 221 (63% Pd), 223 (100% Se), 245 (58% Pd), 248 (56% Pd), 251 (55% Pd), 252 (55% Pd), 256 (100% Se), 257 (100% Se), 268 (100% Se), 268 (100% Se). In a polar crystal these are the transverse frequencies.", "Each element's frequency in cm⁻¹, if one of its atoms moved in every primitive cell, all in step, with the other atoms held, as a root mean square over sites and directions: Pd 160 and Se 182. The root mean square of all the frequencies at Γ, with the three acoustic ones as zero, is 175 cm⁻¹."]}, "run_times": {"this_calculation": ["Our DFT code, r²SCAN+D4 finite-difference Γ-point phonons with their ground state, 2 runs (12 atoms): 3.3 min (150 k-points) and 6.5 min (588 k-points) on 16 vCPUs (AMD EPYC)."]}}